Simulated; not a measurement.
{"formula": "NiO2", "space_group": "P6_3mc", "property": "refractive index and optical absorption", "method": {"name": "r²SCAN+U+rVV10 by independent particles, moved to HSE06's gap, without excitons, local fields, phonons or spin–orbit coupling", "program": "dft"}, "notes": ["Local fields would lower the index and the absorption most for light polarised perpendicular to its layers. In our tests on four layered semiconductors, that index less the one within the layers was 0.2 to 0.6 too high, so a large birefringence may be half the real one, and a small one many times too small or of the wrong sign.", "The onsets share the error of HSE06's gap. In our tests on eight compounds of Cr, Fe, Co or Ni without moments, HSE06's gap was always wider than the measured one, by 0.5 to 2.3 eV, about as much as it lay above plain r²SCAN's.", "Coordinates of k are in the reciprocal axes of the conventional cell.", "The remaining notes are on the crystal's structure and ground state.", "In a compound of low-spin Fe, Co or Ni without moments, the gap in r²SCAN+U+rVV10 can be too wide as well as too narrow."], "caution": "Some of these results are doubtful; see the notes after them.", "structure": {"cell": {"a": 2.77, "c": 8.703}, "sites": [["Ni", "2b", "1/3", "2/3", 0], ["O", "2a", 0, 0, 0.1085], ["O", "2b", "1/3", "2/3", 0.3916]], "relaxed_in": "r²SCAN+U+rVV10 (U = 2.4 eV on Ni)", "starting_structure": "a calculated one from the Alexandria database"}, "values": {"refractive_index_at_long_wavelengths": 2.97, "electronic_permittivity": 8.84, "refractive_index_at_589_nm": 3.36, "refractive_index_at_589_nm_by_polarisation": {"across c": 3.61, "along c": 2.8}, "birefringence_at_long_wavelengths": 0.66, "birefringence_at_589_nm": 0.812, "abbe_number": null, "onset_of_direct_absorption_at_1_per_μm_eV": 2.78, "onset_above_band_gap_eV": 0.26, "onset_of_direct_absorption_at_10_per_μm_eV": 3.13, "direct_absorption_at_589_nm_per_μm": 0, "efficiency_of_an_ideal_solar_cell_0.5_μm_thick_by_direct_absorption_percent": 6.4}, "ground_state": {"method": "r²SCAN+U+rVV10", "program": "dft", "energy_above_hull_meV_per_atom": 155, "magnetic_order": "none"}, "notes_on_the_results": {"notes": ["The shift to HSE06's gap, of 1.05 eV, is probably set by d or f levels. It would then be false for the other transitions, and this spectrum far from the real one.", "Every transition is moved up by 1.05 eV, which makes the least direct gap 2.78 eV, as in HSE06. The band gap in HSE06 is 2.52 eV, and without phonons nothing is absorbed between the two.", "The transition across r²SCAN+U+rVV10's least direct gap, at a point near k = (0.25, 0, 0), is weak: its Kane energy 2|p|²/m is 0.23 eV, as a mean over polarisations (0.02 across c and 0.66 along c). The first transition at that point whose mean Kane energy is 1 eV or more lies 0.65 eV higher.", "The polarisations' onsets lie close together: their spread, from where one reaches 1 per μm to where all do, is 0.08 eV.", "Up to 10 eV, the mean ε₂, smoothed, has peaks of 24 at 3.9 eV, 21 at 4.6 eV, 5.1 at 7.2 eV and 2.5 at 9.1 eV.", "The mean index rises by 0.4136 from 656 to 486 nm, for an Abbe number of 5.7, which doesn't count, since with phonons the crystal would absorb some of that light across its indirect gap.", "Sunlight (AM1.5G) offers 6.0 mA/cm² above the band gap of 2.52 eV, of which a film 500 nm thick on a mirror, with no reflection at its front, absorbs 3.2 by direct transitions. With only the radiative loss of a perfect absorber with that gap, a film's efficiency would be 6.4%.", "If this gap lies between the filled and the empty d levels of Ni, HSE06 may overstate it, since in pyrite it sets such levels over 1 eV farther apart than GW does (Zhang and Jiang, 2021, Front. Chem. 9, 747972). The onsets would then be too high, and the index too low."], "on_the_method": {"known_error": "In our test on pyrite, in which so large a shift was set by d levels, this method put the edge of absorption over 1 eV too high."}}, "run_times": {"this_property": ["HSE06 single point with band energies (6 atoms, 192 k-points, bands at 5 k-points): 13 s on 16 vCPUs (AMD EPYC).", "r²SCAN+U+rVV10 single point with independent-particle optics, 2 runs (6 atoms, 845 k-points): 16 s (1 k-point for the optics, 19 empty bands) and 3.2 min (26 empty bands) on 4 vCPUs (AMD EPYC).", "Together these used 17 vCPU-minutes."]}}